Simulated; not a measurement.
{"formula": "ScMnAu4", "space_group": "P4/mmm", "property": "magnetocrystalline anisotropy and orbital moments", "method": {"name": "r²SCAN with spin–orbit coupling, in the projected form, by second variation, summed by tetrahedra", "program": "dft", "known_error": "On 20 ferromagnetic metals in our tests, given their measured structures and orders, it had the measured easy direction for 16 and the anisotropy constant within a factor of two for 10, but another order can reverse its sign. r²SCAN has no unique form for spins that can tilt. On 60 random magnets with small cells, in the DFT code but with smearing, older PAW data and coarser k-meshes, the spin–orbit part in its multicollinear form, which we trust less, differed from the projected form's by a median of 21%, and had the other sign for 6. In the projected form, second variation came within 10% of self-consistent runs for 56 of the 58 of those that had both."}, "notes": ["These values belong to the calculated collinear order, which may well not be the real one, and another order would have others.", "With so heavy an element, second variation can be a third off a self-consistent result.", "The anisotropy is for 0 K, and includes the dipolar energy. We haven't tested the orbital moments against measurements.", "An element's sites are numbered as they come in the structure.", "The remaining notes are on the crystal's structure and ground state.", "r²SCAN can give a metal moments that are too large, or that the real one lacks, and can choose the wrong order."], "values": {"anisotropy_constant_MJ_per_m3": 0.63, "anisotropy_energy_meV_per_magnetic_atom": 0.42, "easy_axis": "c", "direction_is_clear_of_the_k_point_error": true, "orbital_moments_μB": {"spins along c": {"Mn": 0.007, "Au1": 0.014}, "spins along a": {"Mn": -0.001, "Au1": 0.02}}}, "structure": {"cell": {"a": 3.497, "c": 8.646}, "sites": [["Sc", "1a", 0, 0, 0], ["Mn", "1d", 0.5, 0.5, 0.5], ["Au", "2g", 0, 0, 0.3403], ["Au", "2h", 0.5, 0.5, 0.1681]], "relaxed_in": "r²SCAN", "starting_structure": "a calculated one from the Open Quantum Materials Database"}, "ground_state": {"method": "r²SCAN", "program": "dft", "energy_above_hull_meV_per_atom": 18, "magnetic_order": "antiferromagnetic"}, "notes_on_the_results": {"notes": ["In the calculated order, spins are parallel out to 7.82 Å, and opposed in all of the Mn–Mn pairs at 8.65 Å and in all at 9.33 Å. The real crystal's pattern can be another.", "Spin–orbit coupling is added to the collinear state by second variation. In r²SCAN the spin moments within atomic spheres are Mn ±4.21 μB.", "The easy axis is c. Spins at right angles to it, along a, cost 0.42 meV per magnetic atom more, so K = 0.63 MJ/m³, to within about 0.03 from the k-points and how they are summed.", "In meV per magnetic atom, the energy along a less that along c is made of +0.55 from spin–orbit coupling in second variation with smearing, +0.01 from removing the smearing and −0.15 from the dipolar fields between the atoms (without a sample's shape). Half the change in each element's spin–orbit energy is Sc −0.02, Mn +0.29, Au +0.38. That splits what two elements cause together equally between them, and would add up to the first part if second order were exact.", "Orbital moments are means over a site's atoms, projected on orthogonalised (Löwdin) atomic orbitals, in second variation, and positive where parallel to the atom's spin.", "The dipolar part is summed over the spin density of the run without spin–orbit coupling. It leaves out each atom's field on itself, taking an atom to be all the points that lie nearest to it.", "In its projected form, r²SCAN sees the spin density only along the direction that is being tested, so a tilt of the spins away from that direction has no exchange field.", "The finest k-mesh has 9,801 points. The directions' energies are summed on it by tetrahedra, which have no smearing but converge more slowly with the k-mesh. The density, the spin and orbital moments and the elements' shares have a Gaussian smearing of 0.1 eV. The PAW data and the cutoff, of 528 eV, are the defaults of the DFT code."]}, "run_times": {"this_property": ["r²SCAN single point (12 atoms, 363 k-points, spin-polarised): 68 s on 8 vCPUs (Intel Xeon).", "NumPy and SciPy, dipolar sum over the spin density: 13 s on 8 vCPUs (Intel Xeon).", "r²SCAN single point with force-theorem magnetic anisotropy, continued from the converged state, 2 runs (12 atoms, 363 k-points, spin-polarised): 13 min (2,904-point k-mesh for the non-self-consistent bands) and 17 min (9,801-point k-mesh for the non-self-consistent bands) on 8 vCPUs (Intel Xeon).", "Together these used 4.1 vCPU-hours."]}}